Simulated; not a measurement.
{"formula": "La3YIn2", "space_group": "Pmc2_1", "property": "optical response and colour of a metal", "method": {"name": "r²SCAN", "program": "dft", "known_error": "In our tests on 21 metals, its reflectance near 633 nm missed the measured one by 4 percentage points in the median, but by 19 to 28 in copper, TiN and AuAl₂, and in an earlier test by 38 in VN."}, "notes": ["The spectrum is that of independent particles, without local fields or spin–orbit coupling. The free electrons' damping isn't calculated, but taken as 0.1 eV. The transitions between bands are smeared by 0.1 eV, and their lifetimes, which would smooth peaks and dips, are left out.", "A reflectance is a flat surface's at normal incidence, and the colour is that of its mirror reflection in daylight. They and ε are means over polarisations. The film is free-standing and has that mean ε, and the sunlight is AM1.5G. The sphere is far smaller than the wavelength, and a value for a range is a mean over photon energy.", "r²SCAN misplaces the f levels of La, so the transitions from or to them are unreliable.", "The lowest plasmon is taken as the first energy at which ε₁ rises through zero with an ε₂ under 2, or under 5 if that zero is sharp. The strongest peak of energy loss can lie far higher. Over 8 eV ε₁ often grazes zero, so the plasmon can be many eV wide, and another zero could have counted. Its energy hasn't been tested against measurement."], "structure": {"cell": {"a": 5.225, "b": 10.531, "c": 6.941}, "sites": [["La", "2a", 0, 0.0542, 0], ["La", "2a", 0, 0.3161, 0.4077], ["La", "2b", 0.5, 0.181, 0.7864], ["Y", "2b", 0.5, 0.4571, 0.1369], ["In", "2a", 0, 0.3766, 0.8844], ["In", "2b", 0.5, 0.1407, 0.2892]], "relaxed_in": "r²SCAN", "starting_structure": "a calculated one from the Alexandria database"}, "values": {"unscreened_plasma_energy_of_free_electrons_eV": 1.6, "least_unscreened_plasma_energy_over_polarisations_eV": 1.49, "polarisation_of_plasmon_and_onset": "along b", "lowest_plasmon_eV": 11.7, "interband_onset_eV": null, "reflectance_percent": {"450 nm": 54, "550 nm": 58, "633 nm": 60, "650 nm": 60}, "permittivity_at_633_nm": {"ε1": -5.2, "ε2": 22}, "interband_ε2": {"0.5 eV": 56, "0.75 eV": 52, "1 eV": 41, "1.25 eV": 32, "1.5 eV": 31, "2 eV": 21, "3 eV": 11, "5 eV": 5.7}, "plasmonic_quality_−ε1/ε2_at_633_nm": 0.24, "colour_CIELAB": {"L*": 81, "a*": 0, "b*": 4, "C*": 4}, "sunlight_absorbed_by_an_opaque_piece_percent": 40, "daylight_through_a_10_nm_film_percent": 24, "width_of_hyperbolic_range_eV": 0.0, "absorption_of_a_small_sphere_in_water_um2_per_um3": {"400 to 700 nm": 18, "700 to 1350 nm": 4.5}, "mean_interband_ε2_from_800_to_2500_nm": 41}, "ground_state": {"method": "r²SCAN", "program": "dft", "energy_above_hull_meV_per_atom": 22, "magnetic_order": "none"}, "notes_on_the_results": {"notes": ["The free electrons' plasma energy is 1.60 eV (1.5 along a, 1.7 along b and 1.5 along c). The plasmon is given for light polarised along b, where the crystal conducts best. That polarisation's ε₁ first rises through zero at 0.25 eV, but with an ε₂ of 119 that is too damped to count as a plasmon. The lowest zero that is sharp, or has little loss, is the plasmon at 11.70 eV.", "For light polarised along b, the ε₂ of the transitions between bands is already over 1 at 0.3 eV, the lowest energy that is looked at, so no onset is given. A clear window, in which it stays under 1 just above the plasmon, is looked for only where the plasmon lies under 5 eV.", "At 633 nm, depending on the polarisation, it reflects 58% along a, 64% along b and 58% along c, a contrast of 6 points.", "The absorption of a small sphere of it in water has no strong, clear peak between 0.5 and 5 eV, but rises to 80 μm² per μm³ by 5 eV. The sphere's plasmon needs ε₁ near −3.5 and a small ε₂.", "From 0.96 eV to 1.83 eV, ε₁ is negative for one polarisation and positive for another. But to count as hyperbolic it has to be larger in size than ε₂ in both, and no such range is 0.05 eV wide. Within that stretch it comes nearest at 1.47 eV, where ε is 5.2 + 29i along a, 0.45 + 37i along b and −4.8 + 28i along c."]}, "run_times": {"this_property": ["r²SCAN single point with independent-particle optics (12 atoms, 168 k-points, 84-point k-mesh for the optics, 257 bands, k·p interpolation between the k-points): 4.0 min on 4 vCPUs (AMD EPYC)."]}}